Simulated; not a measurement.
{"formula": "Rb3GaO3", "space_group": "C2/m", "property": "electric field gradients and quadrupole couplings", "method": {"name": "r²SCAN", "program": "dft", "known_error": "In our tests on 74 crystals, 83 quadrupole couplings of various elements lay typically 10% from the measured ones, and within 25% four times in five, though small ones can be far off."}, "notes": ["The gradients are for atoms at rest. Vzz is the tensor's principal value of largest size. A coupling is the size of eQVzz/h, for the isotope's tabulated quadrupole moment Q (Stone, IAEA, INDC(NDS)-0833, 2021). A site's number counts its element's sites in the structure's order.", "The remaining notes are on the crystal's structure and ground state.", "The gap in r²SCAN is typically 20 to 30% too narrow, by our tests."], "caution": "Some of these results are doubtful; see the notes after them.", "structure": {"cell": {"a": 7.403, "b": 11.461, "c": 6.795, "beta": 103.7}, "sites": [["Rb", "4g", 0, 0.1935, 0], ["Rb", "4h", 0, 0.2624, 0.5], ["Rb", "4i", 0.3719, 0, 0.1539], ["Ga", "4i", 0.1644, 0, 0.6483], ["O", "4i", 0.097, 0, 0.356], ["O", "8j", 0.2163, 0.368, 0.2342]], "relaxed_in": "r²SCAN", "starting_structure": "a calculated one from the Materials Project"}, "values": {"sites": {"Rb1": {"Vzz_1e21_V_per_m2": 1.43, "asymmetry": 0.89, "isotope": "87Rb", "quadrupole_coupling_size_MHz": 4.62, "highest_NQR_line_MHz": 2.6}, "Rb2": {"Vzz_1e21_V_per_m2": -3.99, "asymmetry": 0.35, "isotope": "87Rb", "quadrupole_coupling_size_MHz": 12.9, "highest_NQR_line_MHz": 6.57}, "Rb3": {"Vzz_1e21_V_per_m2": -7.9, "asymmetry": 0.59, "isotope": "87Rb", "quadrupole_coupling_size_MHz": 25.5, "highest_NQR_line_MHz": 13.5}, "Ga": {"Vzz_1e21_V_per_m2": 8.88, "asymmetry": 0.28, "Vzz_axis": "at 90° to its shortest bond (to O)", "isotope": "69Ga", "quadrupole_coupling_size_MHz": 36.7, "highest_NQR_line_MHz": 18.6}, "O1": {"Vzz_1e21_V_per_m2": 5.26, "asymmetry": 0.72, "isotope": "17O", "quadrupole_coupling_size_MHz": 3.26, "highest_NQR_line_MHz": 0.902}, "O2": {"Vzz_1e21_V_per_m2": 6.59, "asymmetry": 0.31, "isotope": "17O", "quadrupole_coupling_size_MHz": 4.08, "highest_NQR_line_MHz": 1.2}}}, "ground_state": {"method": "r²SCAN", "program": "dft", "energy_above_hull_meV_per_atom": 0, "magnetic_order": "none"}, "notes_on_the_results": {"notes": ["By Löwdin's projections, Ga's p orbital along the axis of Vzz holds 0.50 electrons, and the two across it 0.49 each on average. These counts move charge from anions to cations, so they compare only between sites with like neighbours, and to about 0.03 electron. In our tests an imbalance of under 0.2 electron followed the gradient poorly.", "Where the asymmetry is near 1, Vzz's sign and axis say little."]}, "run_times": {"this_property": ["r²SCAN single point with electric field gradients (14 atoms, 150 k-points): 6 s on 16 vCPUs (AMD EPYC).", "r²SCAN single point (14 atoms, 150 k-points): 8 s on 16 vCPUs (AMD EPYC).", "Together these used 3.7 vCPU-minutes."]}}